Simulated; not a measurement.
{"formula": "BaSn5", "space_group": "P6/mmm", "property": "relaxed structure and ground state", "method": {"name": "PBE", "program": "dft", "in_general": "The crystal is relaxed with density functional theory in a plane-wave PAW code, using PBE, a GGA functional, with spin. DFT starts from a learned potential's guess (PET-MAD or PET-OMat) where that lies near the starting structure, and from the starting structure too where the guess goes far. A few collinear magnetic orders are tried wherever a moment survives, and the relaxation keeps the starting symmetry unless such an order lowers it. All this is at 0 K, for perfectly ordered crystals, without zero-point energy, spin–orbit coupling, a Hubbard U or long-range dispersion forces."}, "structure": {"cell": {"a": 5.439, "c": 7.212}, "sites": [["Ba", "1a", 0, 0, 0], ["Sn", "1b", 0, 0, 0.5], ["Sn", "4h", "1/3", "2/3", 0.2924]], "relaxed_in": "PBE", "starting_structure": "a calculated one from the Materials Project", "before_relaxation": {"space_group": "P6/mmm", "cell": {"a": 5.387, "c": 7.313}, "sites": [["Ba", "1a", 0, 0, 0], ["Sn", "1b", 0, 0, 0.5], ["Sn", "4h", "1/3", "2/3", 0.296]]}}, "values": {"volume_Å3_per_atom": 30.8, "density_g_per_cm3": 6.57, "formation_energy_eV_per_atom": -0.313, "band_gap_eV": 0.0, "magnetic_order": "none"}, "notes_on_the_results": {"notes": ["Relaxed BaSn₅: space group P6/mmm, 6 atoms in the primitive cell, 30.80 Å³ per atom, 6.57 g/cm³", "Neighbours: Ba has 14 Sn (2 at 3.61 and 12 at 3.78 Å). Sn1 has 12 Sn at 3.48 Å and 2 Ba at 3.61 Å. Sn2 has 7 Sn (1 at 2.99, 3 at 3.14 and 3 at 3.48 Å) and 3 Ba at 3.78 Å.", "Formation energy: −0.313 eV per atom, from bcc Ba (space group Im-3m) and grey Sn (space group Fd-3m).", "Magnetism: no moments survive from a start with parallel spins.", "Band gap (PBE): none, so it is a metal. The density of states at the Fermi level, averaged over about 0.1 eV, is 0.52 per eV per atom."]}, "run_times": {"this_calculation": ["PBE single point, 4 runs (6 atoms): from 4 s (245 k-points, light settings) to 11 s (567 k-points) on 4 vCPUs, summing to 28 s.", "PBE relaxation, 2 runs (6 atoms): 13 s (245 k-points, 6 steps) and 18 s (567 k-points, 5 steps) on 4 vCPUs (Intel Xeon).", "PBE single point with band energies (6 atoms, 294 k-points, bands at 109 k-points): 25 s on 4 vCPUs (Intel Xeon).", "Together these used 5.6 vCPU-minutes."]}}